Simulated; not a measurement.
{"formula": "Sr2CaF6", "space_group": "Immm", "property": "infrared spectrum", "method": {"name": "r²SCAN, from the harmonic vibrations at Γ and the Born charges", "program": "dft", "known_error": "In our tests of r²SCAN on 200 measured infrared and Raman lines of 41 crystals, half of the frequencies were within 1.6% and nine in ten within 7%, soft ones worst, but no intensity was compared with a measurement."}, "notes": ["By symmetry, the optical modes are 4Ag + 2B1g + 2B2g + 4B3g, seen in Raman spectra alone; 4B1u + 4B2u + 3B3u, seen in infrared spectra alone; and Au, seen in neither.", "Only a few kinds of bond are examined in naming a mode's motion, so it may also stretch others.", "The lines are at their harmonic, transverse frequencies. Stability away from Γ wasn't calculated. Intensities are areas, averaged over directions and for a mole of the formula as it's written. A relative one has the largest as 100, and is null where symmetry forbids the line. Brackets give the direction of the field that is absorbed. Only the main shares of the kinetic energy are given.", "The remaining notes are on the crystal's structure and ground state.", "The gap of a halide in r²SCAN is typically 25 to 35% too narrow, by our tests."], "values": {"infrared_active_lines": 11, "strongest_line_cm-1": 217, "its_intensity_km_per_mol": 624, "total_intensity_km_per_mol": 2093, "highest_polar_longitudinal_frequency_cm-1": 421, "lines": [{"frequency_cm-1": 117, "symmetry": "B2g", "relative_intensity": null, "raman_active": true, "kinetic_energy": "Sr 92%"}, {"frequency_cm-1": 146, "symmetry": "B3u (∥ a)", "relative_intensity": 0, "raman_active": false, "kinetic_energy": "Ca 68%, Sr 26%"}, {"frequency_cm-1": 154, "symmetry": "B3g", "relative_intensity": null, "raman_active": true, "kinetic_energy": "F 54%, Sr 46%"}, {"frequency_cm-1": 160, "symmetry": "B2u (∥ b)", "relative_intensity": 0, "raman_active": false, "kinetic_energy": "F 95%"}, {"frequency_cm-1": 175, "symmetry": "Ag", "relative_intensity": null, "raman_active": true, "kinetic_energy": "Sr 98%"}, {"frequency_cm-1": 194, "symmetry": "B1g", "relative_intensity": null, "raman_active": true, "kinetic_energy": "F 100%", "motion": "stretches Ca–F"}, {"frequency_cm-1": 201, "symmetry": "B3g", "relative_intensity": null, "raman_active": true, "kinetic_energy": "F 52%, Sr 48%", "motion": "stretches Sr–F"}, {"frequency_cm-1": 208, "symmetry": "B1u (∥ c)", "relative_intensity": 34, "raman_active": false, "kinetic_energy": "Sr 46%, F 34%, Ca 20%", "motion": "stretches Sr–F"}, {"frequency_cm-1": 216, "symmetry": "B2u (∥ b)", "relative_intensity": 26, "raman_active": false, "kinetic_energy": "F 88%", "motion": "stretches Ca–F and Sr–F"}, {"frequency_cm-1": 217, "symmetry": "B3u (∥ a)", "relative_intensity": 100, "raman_active": false, "kinetic_energy": "F 65%, Ca 19%, Sr 15%", "motion": "stretches Ca–F"}, {"frequency_cm-1": 220, "symmetry": "B3g", "relative_intensity": null, "raman_active": true, "kinetic_energy": "F 94%", "motion": "stretches Sr–F"}, {"frequency_cm-1": 222, "symmetry": "B2u (∥ b)", "relative_intensity": 22, "raman_active": false, "kinetic_energy": "F 52%, Sr 32%, Ca 16%", "motion": "stretches Sr–F"}, {"frequency_cm-1": 244, "symmetry": "Au", "relative_intensity": null, "raman_active": false, "kinetic_energy": "F 100%", "motion": "stretches Sr–F"}, {"frequency_cm-1": 245, "symmetry": "B1u (∥ c)", "relative_intensity": 74, "raman_active": false, "kinetic_energy": "Ca 63%, F 36%", "motion": "stretches Ca–F"}, {"frequency_cm-1": 247, "symmetry": "B2u (∥ b)", "relative_intensity": 64, "raman_active": false, "kinetic_energy": "Ca 69%, F 31%", "motion": "stretches Ca–F"}, {"frequency_cm-1": 286, "symmetry": "B2g", "relative_intensity": null, "raman_active": true, "kinetic_energy": "F 92%", "motion": "stretches Sr–F"}, {"frequency_cm-1": 288, "symmetry": "B3u (∥ a)", "relative_intensity": 11, "raman_active": false, "kinetic_energy": "F 94%", "motion": "stretches Sr–F"}, {"frequency_cm-1": 297, "symmetry": "Ag", "relative_intensity": null, "raman_active": true, "kinetic_energy": "F 100%"}, {"frequency_cm-1": 301, "symmetry": "B1g", "relative_intensity": null, "raman_active": true, "kinetic_energy": "F 100%", "motion": "stretches Sr–F"}, {"frequency_cm-1": 302, "symmetry": "B3g", "relative_intensity": null, "raman_active": true, "kinetic_energy": "F 100%", "motion": "stretches Sr–F"}, {"frequency_cm-1": 303, "symmetry": "Ag", "relative_intensity": null, "raman_active": true, "kinetic_energy": "F 100%", "motion": "stretches Sr–F"}, {"frequency_cm-1": 318, "symmetry": "B1u (∥ c)", "relative_intensity": 4, "raman_active": false, "kinetic_energy": "F 97%"}, {"frequency_cm-1": 351, "symmetry": "B1u (∥ c)", "relative_intensity": 0, "raman_active": false, "kinetic_energy": "F 97%", "motion": "stretches Sr–F"}, {"frequency_cm-1": 352, "symmetry": "Ag", "relative_intensity": null, "raman_active": true, "kinetic_energy": "F 99%"}]}, "structure": {"cell": {"a": 4.017, "b": 5.687, "c": 12.008}, "sites": [["Sr", "4i", 0, 0, 0.335], ["Ca", "2a", 0, 0, 0], ["F", "4h", 0, 0.2637, 0.5], ["F", "8l", 0, 0.243, 0.161]], "relaxed_in": "r²SCAN", "starting_structure": "a calculated one, made by putting other elements into a structure from the Materials Project or the Crystallography Open Database and relaxing it with the learned potential PET-OMat"}, "ground_state": {"method": "r²SCAN", "program": "dft", "energy_above_hull_meV_per_atom": 12, "magnetic_order": "none"}, "notes_on_the_results": {"notes": ["The Born charges, as means over directions and each element's atoms, are 2.39 for Sr, 2.35 for Ca and −1.19 for F."]}, "run_times": {"this_property": ["r²SCAN DFPT Γ-point phonons, permittivity and Born charges with their ground state (9 atoms, 64 k-points, further k-points of its own for the field's response): 16 s on 16 vCPUs (AMD EPYC)."]}}